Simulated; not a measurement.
{"formula": "C6H6BrN5", "space_group": "P2_1", "property": "effective masses", "method": {"name": "r²SCAN+rVV10 without spin–orbit coupling or phonons, as the bare bands' conductivity masses, averaged over each edge's carriers at 300 K", "program": "The DFT code and BoltzTraP2 26.3.1"}, "notes": ["A carrier's mass is the harmonic mean over directions.", "The distance to the next band is the least at one k-point, among the states within 0.1 eV of the edge.", "A density-of-states mass gives the effective density of states at 300 K, and can lie under the conductivity mass where a band isn't parabolic.", "Values are capped at 50 mₑ. A heavier mass is only rough, and the interpolation's noise can make it far too light.", "Coordinates of k are in the reciprocal axes of the conventional cell.", "The remaining notes are on the crystal's structure and ground state.", "In a crystal of molecules, the gap in r²SCAN+rVV10 was typically 35 to 45% narrower than by G₀W₀ in our tests."], "caution": "Some of these results are doubtful; see the notes after them.", "structure": {"cell": {"a": 4.734, "b": 7.715, "c": 10.923, "beta": 90.15}, "sites": [["C", "2a", 0.0052, 0, 0.1911], ["C", "2a", 0.0761, 0.1618, 0.1476], ["C", "2a", 0.0927, 0.7643, 0.3422], ["C", "2a", 0.1494, 0.9353, 0.2931], ["C", "2a", 0.3581, 0.0361, 0.3493], ["C", "2a", 0.4181, 0.1973, 0.3026], ["H", "2a", 0.0245, 0.7193, 0.9317], ["H", "2a", 0.1572, 0.4266, 0.8563], ["H", "2a", 0.2579, 0.1609, 0.7656], ["H", "2a", 0.3314, 0.3751, 0.1668], ["H", "2a", 0.4718, 0.9889, 0.4285], ["H", "2a", 0.4247, 0.7834, 0.6584], ["N", "2a", 0.0862, 0.0082, 0.6314], ["N", "2a", 0.1097, 0.1546, 0.6947], ["N", "2a", 0.1255, 0.5291, 0.4434], ["N", "2a", 0.2406, 0.6866, 0.4299], ["N", "2a", 0.2774, 0.2544, 0.2038], ["Br", "2a", 0.4523, 0.6202, 0.0858]], "relaxed_in": "r²SCAN+rVV10", "starting_structure": "a measured one from the Crystallography Open Database"}, "values": {"electron_mass_mₑ": 7.6, "electron_masses_by_direction_mₑ": {"along a": 3.1, "along b": 15, "along c": "over 50"}, "electron_density_of_states_mass_mₑ": 8.0, "effective_density_of_conduction_states_at_300_K_per_cm3": 5.7e+20, "conduction_bottom_at": "zone-boundary point k = (0.5, 0, −0.5)", "distance_to_the_next_conduction_band_eV": 0.0, "hole_mass_mₑ": 10, "hole_masses_by_direction_mₑ": {"along b": 4.8, "at 2° from a": 12, "at 2° from the normal to the ab plane": "over 50"}, "hole_density_of_states_mass_mₑ": 7.4, "effective_density_of_valence_states_at_300_K_per_cm3": 5.1e+20, "valence_top_at": "Γ", "distance_to_the_next_valence_band_eV": 0.0}, "ground_state": {"method": "r²SCAN+rVV10", "program": "dft", "energy_above_hull_meV_per_atom": 274, "magnetic_order": "none"}, "notes_on_the_results": {"notes": ["Electrons, whose edge lies at the zone-boundary point k = (0.5, 0, −0.5): 3.09 mₑ along a, 14.6 along b and 320 along c, with a harmonic mean of 7.60. Their density-of-states mass, with all bands and valleys, is 8.01 mₑ. At the edge's own wavevector, the next band lies 0.10 eV higher. Among the states within 0.1 eV of the edge, that vertical distance falls to zero.", "Holes, whose edge lies at Γ: 4.85 mₑ along b, 12.4 at 2° from a and 160 at 2° from the normal to the ab plane, with a harmonic mean of 10.2. Their density-of-states mass, with all bands and valleys, is 7.43 mₑ. At the edge's own wavevector, the next band lies 0.14 eV lower. Among the states within 0.1 eV of the edge, that vertical distance falls to zero.", "HSE06 puts the conduction bottom at zone-boundary point k = (0.5, 0, 0), so the electrons' masses may differ from these."], "on_the_method": {"known_error": "We have no test on crystals of molecules or on bands as narrow as its electrons' and holes', whose masses depend strongly on the functional, and whose real carriers often hop as small polarons."}}, "run_times": {"this_property": ["r²SCAN+rVV10 single point with band energies, 4 runs (36 atoms, 30 k-points): from 9 s (bands at 44 k-points) to 51 s (bands at 320 k-points) on 16 vCPUs, summing to 2.3 min.", "BoltzTraP2, band interpolation and Boltzmann transport (36 atoms, 6 bands, 249 irreducible k-points): 4 s on 4 vCPUs (Intel Xeon).", "Together these used 37 vCPU-minutes."]}}